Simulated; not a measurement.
{"formula": "LuFe2", "space_group": "Fd-3m", "property": "relaxed structure and ground state", "method": {"name": "optB88-vdW", "program": "VASP 6.6.1", "in_general": "The crystal is relaxed with density functional theory in VASP, a plane-wave PAW code, using optB88-vdW, a nonlocal van der Waals functional, with spin. DFT starts from a learned potential's guess (PET-MAD or PET-OMat) where that lies near the starting structure, and from the starting structure too where the guess goes far. A few collinear magnetic orders are tried wherever a moment survives, and the relaxation keeps the starting symmetry unless such an order lowers it. All this is at 0 K, for perfectly ordered crystals, without zero-point energy, spin–orbit coupling or a Hubbard U. VASP gives the energies, forces and stresses, and our own optimiser moves the atoms and the cell, with the stress corrected for the finite cutoff.", "caveats": ["This functional's exchange is a GGA's, which makes a magnetic insulator's gap far too narrow, or closes it. In our test rev-vdW-DF2 gave NiCl₂ 1.0 eV, where HSE06 gave 4.2."]}, "notes": ["This functional's exchange is a GGA's, which makes a magnetic insulator's gap far too narrow, or closes it. In our test rev-vdW-DF2 gave NiCl₂ 1.0 eV, where HSE06 gave 4.2."], "structure": {"origin_choice": 2, "cell": {"a": 7.092}, "sites": [["Lu", "8a", 0.125, 0.125, 0.125], ["Fe", "16d", 0.5, 0.5, 0.5]], "relaxed_in": "optB88-vdW", "starting_structure": "a calculated one from the Materials Project", "before_relaxation": {"space_group": "Fd-3m", "origin_choice": 2, "cell": {"a": 7.204}, "sites": [["Lu", "8a", 0.125, 0.125, 0.125], ["Fe", "16d", 0.5, 0.5, 0.5]]}}, "values": {"volume_Å3_per_atom": 14.87, "density_g_per_cm3": 10.67, "formation_energy_eV_per_atom": -0.2, "band_gap_eV": 0.0, "magnetic_order": "ferromagnetic", "net_spin_moment_μB_per_formula_unit": 2.9, "largest_atomic_spin_moment_μB": 1.72}, "notes_on_the_results": {"notes": ["Relaxed LuFe₂: space group Fd-3m, 6 atoms in the primitive cell, 14.87 Å³ per atom, 10.67 g/cm³", "Neighbours: Lu has 12 Fe at 2.94 Å and 4 Lu at 3.07 Å. Fe has 6 Fe at 2.51 Å and 6 Lu at 2.94 Å [icosahedron].", "Formation energy: −0.200 eV per atom, from hcp Lu (space group P6_3/mmc) and ferromagnetic bcc Fe (space group Im-3m).", "Magnetism: ferromagnetic, with a net moment of 2.90 μB per formula unit (μ₀M = 0.758 T). The moments within atomic spheres, whose radii are about 0.4 of each atom's shortest bond and so grow with it, are Lu −0.23, Fe 1.72 μB.", "This is the lowest state found from 11 collinear starts. On the structure relaxed from parallel spins, rougher runs with fewer k-points give the states these energies in meV per Fe, by the share of Fe–Fe pairs that are opposed: parallel, 0; 1/4 at 2.51 Å and half at 4.34 Å, +83; 1/3 at 2.51 Å and 2/3 at 4.34 Å, +99; 2/3 at 2.51 Å and 2/3 at 4.34 Å (1.2 μB on Fe), +148. With each relaxed and with the full k-points, the best other state lies 81 meV per Fe higher. The list leaves out further states, from +176 up.", "Band gap (optB88-vdW): none, so it is a metal. The density of states at the Fermi level, averaged over about 0.1 eV, is 0.98 per eV per atom. Its spin polarisation is 30%, in favour of the majority spin."]}, "run_times": {"this_calculation": ["VASP, optB88-vdW single point, 16 runs: from 51 s (6 atoms, 7×7×7 k-mesh, light settings) to 7.8 min (12 atoms, 256 k-points, spin-polarised) on 16 vCPUs, summing to 45 min.", "The learned potential PET-OMat, finite-difference Hessian to precondition DFT's relaxation, 2 runs: 7 s (12 atoms) and 9 s (6 atoms) on 4 vCPUs (AMD EPYC).", "VASP, optB88-vdW relaxation, 2 runs (spin-polarised): 5.0 min (6 atoms, 6×6×6 k-mesh, 3 steps) and 22 min (12 atoms, 108 k-points, 5 steps) on 16 vCPUs.", "VASP, optB88-vdW single point with band energies (6 atoms, 8×8×8 k-mesh, bands at 68 k-points, spin-polarised): 3.6 min on 16 vCPUs (AMD EPYC).", "Together these used 20 vCPU-hours."]}}